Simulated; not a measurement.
{"material": "RuAl(110) on TaN-ended Ta₂N(−12−11) (ε-Fe₂N structure)", "family": "metal films on ceramics with which they would react", "design": {"metal": "RuAl(110)", "substrate": "Ta2N(-12-11):TaN"}, "interface": "RuAl(110) on TaN-ended Ta₂N(−12−11) (ε-Fe₂N structure)", "metal_structure": "caesium chloride", "model": "A clean film on a clean face, at 0 K. It is strained to a common cell with at least six of its atoms to a layer, and never to a smaller one or a multiple of that, even where the two lattices match, so it usually meets the face at many different sites. The work of adhesion is the work to part them, or twice the metal's surface energy if that is less. The contact angle follows from it by the Young–Dupré equation.", "method": "r²SCAN+rVV10 with PAW at 450 eV, in the DFT code. The learned potential PET-MAD searched for the face's reconstruction and the film's placing, and DFT relaxed the lowest that it found, with the ceramic's lower half held and the film's outer layers rigid. There is no dipole correction. Each material's crystal and surface energy, and an insulator's band edges, were calculated once beforehand, and aren't among this design's timed runs.", "check_against_measurements": {"summary": "This method failed its check. On 45 pairs that would react, changes in the work of adhesion were 1.3 J/m² from those of liquid drops, mostly read at second hand, where 0.45 was allowed and predicting none gives 0.94. Under half of the large changes had the right sign. The drops' works were divided by 0.78, for temperature. A real drop lies on the products of its reaction, while this film lies on the unreacted crystal. The angle was not scored, and the height and any barrier are unchecked.", "properties": {}}, "warnings": ["This face's ending names its highest atoms, or an ionic crystal's highest cation, which needn't make up its whole outer plane.", "The film is perfectly ordered, and none of its elements is let gather at a face. Its contact angle is only formal."], "work_of_adhesion_J_per_m2": 4.37, "work_to_part_J_per_m2": 4.37, "work_to_part_before_sides_relax_J_per_m2": 5.23, "work_to_part_by_PET_MAD_J_per_m2": 4.05, "given_back_as_sides_relax_J_per_m2": {"film": 0.45, "ceramic": 0.41}, "contact_angle_degrees": 52, "metal_surface_energy_J_per_m2": 2.7, "ceramic_surface_energy_mean_of_both_faces_J_per_m2": 2.78, "first_layer_above_highest_ceramic_atom_angstrom": 2.12, "first_layer_to_nearest_ceramic_atom": {"Al–Ta": {"least_angstrom": 2.62, "mean_angstrom": 2.76, "film_atoms": 8, "film_atoms_near_the_least": 8, "near_means_within_angstrom": 0.35}, "Al–N": {"least_angstrom": 3.03, "mean_angstrom": 3.34, "film_atoms": 8, "film_atoms_near_the_least": 4, "near_means_within_angstrom": 0.35}, "Ru–Ta": {"least_angstrom": 2.51, "mean_angstrom": 2.66, "film_atoms": 8, "film_atoms_near_the_least": 7, "near_means_within_angstrom": 0.35}, "Ru–N": {"least_angstrom": 2.1, "mean_angstrom": 3.1, "film_atoms": 8, "film_atoms_near_the_least": 2, "near_means_within_angstrom": 0.35}}, "in_the_top_angstrom_of_a_cell_of_the_bare_face": "2 N and 6 Ta", "area_angstrom2": 102.1, "film_principal_strains": [0.0349, -0.016], "angle_as_laid_between_film_shortest_in_plane_bond_and_face_shortest_repeat_degrees": 9.6, "k_mesh": [4, 2, 1], "crystals": ["Ta₂N is indexed in P-31m, with a = 5.279 Å, c = 4.921 Å, as DFT relaxed it. It started from the Materials Project's entry mp-1079438, which PET-MAD relaxed first.", "RuAl is indexed in Pm-3m, with a = 2.977 Å, as DFT relaxed it. It started from the Crystallography Open Database's entry 1527371, which PET-MAD relaxed first."], "structure_relaxed_by_PET_MAD": {"cell_angstrom": [[7.217, 0.0, 0.0], [-2.849, 14.149, 0.0], [0.0, 0.0, 27.717]], "elements": ["Ta", "Ta", "Ta", "Ta", "Ta", "Ta", "N", "N", "N", "N", "Ta", "Ta", "Ta", "Ta", "Ta", "Ta", "N", "N", "Ta", "Ta", "Ta", "Ta", "Ta", "Ta", "N", "N", "N", "N", "Ta", "Ta", "Ta", "Ta", "Ta", "Ta", "N", "N", "Ta", "Ta", "Ta", "Ta", "Ta", "Ta", "N", "N", "N", "N", "Ta", "Ta", "Ta", "Ta", "Ta", "Ta", "N", "N", "Ta", "Ta", "Ta", "Ta", "Ta", "Ta", "N", "N", "N", "N", "Ta", "Ta", "Ta", "Ta", "Ta", "Ta", "N", "N", "Al", "Al", "Al", "Al", "Al", "Al", "Al", "Al", "Ru", "Ru", "Ru", "Ru", "Ru", "Ru", "Ru", "Ru", "Al", "Al", "Al", "Al", "Al", "Al", "Al", "Al", "Ru", "Ru", "Ru", "Ru", "Ru", "Ru", "Ru", "Ru", "Al", "Al", "Al", "Al", "Al", "Al", "Al", "Al", "Ru", "Ru", "Ru", "Ru", "Ru", "Ru", "Ru", "Ru", "Al", "Al", "Al", "Al", "Al", "Al", "Al", "Al", "Ru", "Ru", "Ru", "Ru", "Ru", "Ru", "Ru", "Ru"], "positions_angstrom": [[-1.061, 12.555, 13.591], [0.57, 5.521, 13.558], [4.212, 10.266, 13.717], [5.873, 3.199, 13.626], [2.372, 7.873, 13.575], [3.8, 0.675, 13.553], [4.087, 12.35, 13.324], [5.666, 5.27, 13.472], [0.309, 7.622, 13.483], [1.732, 0.501, 13.334], [-0.004, 9.744, 13.42], [1.545, 2.641, 13.528], [1.988, 12.204, 13.379], [3.507, 5.08, 13.379], [5.418, 7.395, 13.267], [6.825, 0.332, 13.388], [3.923, 8.614, 12.33], [5.343, 1.558, 12.353], [2.385, 9.836, 11.349], [3.833, 2.773, 11.354], [4.292, 12.183, 11.234], [5.761, 5.133, 11.277], [0.454, 7.511, 11.268], [1.89, 0.431, 11.236], [0.25, 9.644, 11.224], [1.704, 2.564, 11.201], [2.16, 11.986, 11.189], [3.632, 4.904, 11.182], [2.02, 14.138, 10.959], [3.439, 7.039, 10.955], [-1.878, 9.413, 10.974], [-0.421, 2.329, 10.984], [0.065, 11.752, 10.982], [1.507, 4.676, 10.99], [-1.412, 12.962, 9.943], [0.024, 5.896, 9.958], [5.746, 7.113, 8.975], [7.17, 0.038, 8.975], [0.46, 9.472, 8.974], [1.884, 2.397, 8.974], [2.39, 11.829, 8.974], [3.814, 4.754, 8.974], [2.184, 13.968, 8.788], [3.608, 6.893, 8.788], [-1.678, 9.251, 8.788], [-0.253, 2.177, 8.788], [-1.838, 11.378, 8.619], [-0.414, 4.303, 8.619], [0.067, 13.706, 8.619], [1.492, 6.631, 8.619], [3.411, 9.024, 8.574], [4.836, 1.95, 8.574], [1.892, 10.266, 7.622], [3.317, 3.191, 7.622], [0.38, 11.506, 6.736], [1.805, 4.431, 6.736], [2.372, 13.814, 6.606], [3.796, 6.739, 6.606], [-1.487, 9.098, 6.606], [-0.062, 2.023, 6.606], [-1.685, 11.241, 6.297], [-0.261, 4.166, 6.297], [0.232, 13.583, 6.298], [1.656, 6.509, 6.298], [1.37, 8.58, 6.499], [2.795, 1.505, 6.499], [3.445, 11.113, 6.504], [4.869, 4.039, 6.504], [-1.95, 13.413, 6.347], [-0.525, 6.339, 6.347], [5.266, 7.505, 5.5], [6.69, 0.43, 5.5], [2.823, 6.407, 15.912], [5.191, 8.291, 15.934], [2.787, 11.763, 16.053], [7.641, 10.032, 16.11], [5.027, 13.536, 16.067], [2.399, 17.039, 16.139], [7.277, 15.316, 16.081], [7.664, 4.538, 16.044], [2.847, 3.777, 15.627], [5.318, 5.503, 15.59], [2.804, 9.169, 15.764], [7.594, 7.462, 15.641], [5.281, 10.915, 15.897], [2.55, 14.459, 15.668], [7.572, 12.613, 15.682], [4.814, 16.134, 15.829], [4.078, 4.705, 17.947], [6.445, 6.457, 17.926], [3.972, 9.976, 18.011], [8.81, 8.2, 17.973], [6.341, 11.78, 18.047], [3.732, 15.278, 18.024], [1.431, 13.531, 17.985], [6.087, 17.07, 17.988], [8.872, 5.57, 17.971], [4.023, 7.323, 17.95], [1.541, 10.877, 18.064], [6.386, 9.077, 18.029], [3.87, 12.637, 18.052], [1.291, 16.183, 18.062], [6.192, 14.409, 18.056], [6.504, 3.81, 18.06], [2.844, 6.446, 20.112], [5.194, 8.215, 20.112], [2.677, 11.752, 20.112], [7.544, 9.984, 20.112], [5.028, 13.521, 20.112], [2.511, 17.058, 20.112], [7.378, 15.29, 20.112], [7.71, 4.678, 20.112], [2.927, 3.793, 20.112], [5.277, 5.562, 20.112], [2.76, 9.099, 20.112], [7.627, 7.331, 20.112], [5.11, 10.868, 20.112], [2.594, 14.405, 20.112], [7.461, 12.637, 20.112], [4.944, 16.174, 20.112], [4.102, 4.678, 22.217], [6.452, 6.446, 22.217], [3.936, 9.984, 22.217], [8.802, 8.215, 22.217], [6.286, 11.752, 22.217], [3.769, 15.29, 22.217], [1.419, 13.521, 22.217], [6.119, 17.058, 22.217], [8.885, 5.562, 22.217], [4.019, 7.331, 22.217], [1.502, 10.868, 22.217], [6.369, 9.099, 22.217], [3.852, 12.637, 22.217], [1.336, 16.174, 22.217], [6.202, 14.405, 22.217], [6.535, 3.793, 22.217]]}, "structure_relaxed_by_DFT": {"cell_angstrom": [[7.217, 0.0, 0.0], [-2.849, 14.149, 0.0], [0.0, 0.0, 27.717]], "elements": ["Ta", "Ta", "Ta", "Ta", "Ta", "Ta", "N", "N", "N", "N", "Ta", "Ta", "Ta", "Ta", "Ta", "Ta", "N", "N", "Ta", "Ta", "Ta", "Ta", "Ta", "Ta", "N", "N", "N", "N", "Ta", "Ta", "Ta", "Ta", "Ta", "Ta", "N", "N", "Ta", "Ta", "Ta", "Ta", "Ta", "Ta", "N", "N", "N", "N", "Ta", "Ta", "Ta", "Ta", "Ta", "Ta", "N", "N", "Ta", "Ta", "Ta", "Ta", "Ta", "Ta", "N", "N", "N", "N", "Ta", "Ta", "Ta", "Ta", "Ta", "Ta", "N", "N", "Al", "Al", "Al", "Al", "Al", "Al", "Al", "Al", "Ru", "Ru", "Ru", "Ru", "Ru", "Ru", "Ru", "Ru", "Al", "Al", "Al", "Al", "Al", "Al", "Al", "Al", "Ru", "Ru", "Ru", "Ru", "Ru", "Ru", "Ru", "Ru", "Al", "Al", "Al", "Al", "Al", "Al", "Al", "Al", "Ru", "Ru", "Ru", "Ru", "Ru", "Ru", "Ru", "Ru", "Al", "Al", "Al", "Al", "Al", "Al", "Al", "Al", "Ru", "Ru", "Ru", "Ru", "Ru", "Ru", "Ru", "Ru"], "positions_angstrom": [[-1.062, 12.516, 13.525], [0.586, 5.514, 13.539], [4.194, 10.246, 13.696], [5.918, 3.208, 13.582], [2.376, 7.87, 13.549], [3.81, 0.675, 13.531], [4.076, 12.363, 13.316], [5.66, 5.285, 13.461], [0.287, 7.612, 13.462], [1.726, 0.502, 13.335], [-0.011, 9.739, 13.369], [1.559, 2.654, 13.439], [1.992, 12.211, 13.321], [3.487, 5.059, 13.335], [5.423, 7.395, 13.235], [6.836, 0.343, 13.314], [3.916, 8.607, 12.304], [5.339, 1.564, 12.337], [2.384, 9.847, 11.319], [3.834, 2.783, 11.322], [4.298, 12.176, 11.232], [5.759, 5.158, 11.263], [0.459, 7.509, 11.246], [1.892, 0.418, 11.241], [0.252, 9.652, 11.204], [1.706, 2.569, 11.17], [2.153, 11.981, 11.163], [3.629, 4.906, 11.168], [1.99, 14.138, 10.949], [3.414, 7.047, 10.932], [-1.893, 9.427, 10.963], [-0.427, 2.344, 10.964], [0.051, 11.754, 10.937], [1.513, 4.67, 10.954], [-1.414, 12.963, 9.937], [0.034, 5.886, 9.96], [5.746, 7.113, 8.975], [7.17, 0.038, 8.975], [0.46, 9.472, 8.974], [1.884, 2.397, 8.974], [2.39, 11.829, 8.974], [3.814, 4.754, 8.974], [2.184, 13.968, 8.788], [3.608, 6.893, 8.788], [-1.678, 9.251, 8.788], [-0.253, 2.177, 8.788], [-1.838, 11.378, 8.619], [-0.414, 4.303, 8.619], [0.067, 13.706, 8.619], [1.492, 6.631, 8.619], [3.411, 9.024, 8.574], [4.836, 1.95, 8.574], [1.892, 10.266, 7.622], [3.317, 3.191, 7.622], [0.38, 11.506, 6.736], [1.805, 4.431, 6.736], [2.372, 13.814, 6.606], [3.796, 6.739, 6.606], [-1.487, 9.098, 6.606], [-0.062, 2.023, 6.606], [-1.685, 11.241, 6.297], [-0.261, 4.166, 6.297], [0.232, 13.583, 6.298], [1.656, 6.509, 6.298], [1.37, 8.58, 6.499], [2.795, 1.505, 6.499], [3.445, 11.113, 6.504], [4.869, 4.039, 6.504], [-1.95, 13.413, 6.347], [-0.525, 6.339, 6.347], [5.266, 7.505, 5.5], [6.69, 0.43, 5.5], [2.813, 6.378, 15.86], [5.187, 8.291, 15.896], [2.799, 11.746, 15.994], [7.648, 10.002, 16.072], [5.028, 13.536, 15.994], [2.398, 17.037, 16.098], [7.271, 15.32, 16.043], [7.676, 4.504, 16.012], [2.844, 3.749, 15.536], [5.336, 5.472, 15.529], [2.827, 9.151, 15.709], [7.572, 7.482, 15.576], [5.303, 10.934, 15.839], [2.536, 14.47, 15.595], [7.608, 12.568, 15.581], [4.797, 16.12, 15.762], [4.076, 4.694, 17.899], [6.444, 6.449, 17.872], [3.974, 9.966, 17.961], [8.804, 8.183, 17.92], [6.348, 11.77, 17.997], [3.733, 15.273, 17.97], [1.431, 13.522, 17.934], [6.089, 17.057, 17.935], [8.868, 5.557, 17.918], [4.023, 7.307, 17.885], [1.547, 10.867, 17.998], [6.383, 9.072, 17.971], [3.877, 12.625, 17.981], [1.293, 16.172, 18.005], [6.189, 14.396, 17.987], [6.498, 3.801, 18.003], [2.843, 6.44, 20.044], [5.193, 8.209, 20.044], [2.676, 11.746, 20.044], [7.543, 9.977, 20.044], [5.027, 13.515, 20.044], [2.51, 17.052, 20.044], [7.377, 15.283, 20.044], [7.709, 4.671, 20.044], [2.926, 3.787, 20.044], [5.276, 5.556, 20.044], [2.76, 9.093, 20.044], [7.626, 7.324, 20.044], [5.11, 10.862, 20.044], [2.593, 14.399, 20.044], [7.46, 12.63, 20.044], [4.944, 16.168, 20.044], [4.101, 4.671, 22.149], [6.451, 6.44, 22.149], [3.935, 9.977, 22.149], [8.801, 8.209, 22.149], [6.285, 11.746, 22.149], [3.768, 15.284, 22.149], [1.418, 13.515, 22.149], [6.119, 17.052, 22.149], [8.884, 5.556, 22.149], [4.018, 7.324, 22.149], [1.501, 10.862, 22.149], [6.368, 9.093, 22.149], [3.852, 12.63, 22.149], [1.335, 16.168, 22.149], [6.202, 14.399, 22.149], [6.534, 3.787, 22.149]]}, "notes_on_the_results": {"warnings": ["By PET-MAD's energies of known phases, these two would react, by 0.15 eV an atom. This is their contact before any new phase has grown."]}, "run_times": ["search of a film's placings with PET-MAD (136 atoms): 170 s on 16 vCPUs (AMD EPYC).", "r²SCAN+rVV10 relaxation of a slab, 5 runs (64 to 136 atoms): 65 to 279 s each on 16 vCPUs (AMD EPYC, Intel Xeon)."]}